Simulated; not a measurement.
{"formula": "KSbP2Se6", "space_group": "P2_1", "property": "large polarons", "method": {"name": "r²SCAN+rVV10, by Fröhlich's model and Feynman's solution of it, from the band masses, the Born charges and the vibrations at Γ, with the response to a field in r²SCAN", "program": "dft", "known_error": "In our tests on six simple semiconductors and halides, the electrons' coupling lay within 20% of the value that follows from measurements in five (listed by Devreese, arXiv:cond-mat/0004497) and was half of it in CuCl (whose measured phonon we took from memory), and holes, edges of d or f bands and compounds of Pb, Bi or Po weren't tested."}, "notes": ["Spin–orbit coupling is left out. Where an edge is made of the levels of Sb or Se, other than s levels, it can change that carrier's mass severalfold, and the other values change with the mass.", "Masses are in electron masses, at the polar phonons' energy from each band edge, and α is the Fröhlich coupling. The model leaves out short-range forces, which can trap a carrier whatever its α.", "Here k is in the reciprocal vectors of the cell that is given.", "The remaining notes are on the crystal's structure and ground state.", "The gap in r²SCAN+rVV10 is typically 20 to 30% too narrow, by our tests."], "structure": {"cell": {"a": 6.887, "b": 7.966, "c": 10.01, "beta": 91.14}, "sites": [["K", "2a", 0.1908, 0, 0.0034], ["Sb", "2a", 0.3165, 0.7153, 0.4862], ["P", "2a", 0.1917, 0.2957, 0.323], ["P", "2a", 0.2985, 0.5069, 0.1932], ["Se", "2a", 0.0795, 0.7034, 0.7617], ["Se", "2a", 0.0854, 0.7039, 0.2268], ["Se", "2a", 0.1547, 0.4146, 0.5245], ["Se", "2a", 0.3346, 0.4134, -0.0036], ["Se", "2a", 0.417, 0.0978, 0.3225], ["Se", "2a", 0.4352, 0.0854, 0.6929]], "relaxed_in": "r²SCAN+rVV10", "starting_structure": "a measured one from the Crystallography Open Database"}, "values": {"electron_frohlich_coupling": null, "electron_polaron_binding_meV": null, "electron_polaron_mass_m_e": null, "hole_frohlich_coupling": 2.68, "hole_polaron_binding_meV": 50, "hole_polaron_mass_m_e": 3.2, "mean_longitudinal_polar_phonon_meV": 18}, "ground_state": {"method": "r²SCAN+rVV10", "program": "dft", "energy_above_hull_meV_per_atom": 0, "magnetic_order": "none"}, "notes_on_the_results": {"notes": ["ε∞ is 6.74 and ε₀ is 11.9, and 1/ε∞ − 1/ε₀, as a mean over directions, is 0.0638. The longitudinal polar modes that screen most lie between 10 and 52 meV. One mean stands for them only roughly.", "Electrons, at a point near k = (0.33, 0, 0.38): the conductivity mass is 2.0, and α uses ⟨√m⟩² = 2.0. Summed over the polar modes, α is 2.54, and with a mean phonon of 18 meV the length √(ħ/2mω) is 10.3 Å. The polaron is bound by 47.9 meV, and its mass is 3.4. None of these numbers for the electrons counts as a value, since in r²SCAN+rVV10 another valley, or a flat stretch of the band, lies within 0.05 eV of their edge, and the model leaves that out.", "Holes, at the zone-boundary point k = (0.5, 0, 0): the conductivity mass is 1.6, and α uses ⟨√m⟩² = 2.2. Summed over the polar modes, α is 2.68, and with a mean phonon of 18 meV the length √(ħ/2mω) is 9.9 Å. The polaron is bound by 50.3 meV, and its mass is 3.2. With the band's anisotropy, the coupling adds to the polaron's mass, to first order, as α = 3.58 would in a round band. By direction and band, the masses run from about 0.65 to 5.6 or more, so one mass stands for them only roughly. Another valley at a point near k = (0, 0.41, 0.5), 0.12 eV further from the gap, is left out.", "Each band within 0.12 eV of an edge is calculated out to 0.4 Å⁻¹ from it, and interpolated smoothly between the calculated directions. The conductivity mass is from the carriers' mean squared speed in those bands, by Boltzmann's weights. Their kT is set to two fifths of the phonons' energy, so that a parabolic band's current would be carried at that energy.", "For the coupling and the range of masses, a band is taken as a parabola in each direction, which understates α and the polaron's mass where it flattens further out. Where it doesn't reach the phonons' energy, the parabola is fitted where it comes nearest to that, and is rough. In the coupling, a split-off band counts by its Boltzmann factor at 300 K, or is left out if it's over 0.04 eV away and flat in some direction. A polaron's mass is the conductivity mass times the factor that Feynman's whole solution gives for the ellipsoid that best fits its band."]}, "run_times": {"this_property": ["r²SCAN+rVV10 finite-difference Γ-point phonons with their ground state (20 atoms, 36 k-points): 23 s on one H100 GPU.", "r²SCAN DFPT permittivity and Born charges with their ground state (20 atoms, 36 k-points, further k-points of its own for the field's response): 5 s on one H100 GPU.", "r²SCAN+rVV10 single point with band energies, 6 runs (20 atoms, 24 k-points): from 12 s (bands at 5 k-points) to 3.1 min (bands at 197 k-points) on 16 vCPUs (Intel Xeon), summing to 5.7 min.", "r²SCAN+rVV10 single point with band energies, 2 runs (20 atoms, 24 k-points, bands at 1 k-point): 40 to 55 s each on 4 vCPUs (Intel Xeon).", "Together these used 98 vCPU-minutes and 28 s of an H100."]}}